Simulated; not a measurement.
{"formula": "CsPb2Br5", "space_group": "I4/mcm", "property": "the elastic constants, and the bulk, shear and Young's moduli", "method": {"name": "small strains, starting from the crystal as relaxed in RPBE", "program": "our DFT code", "run_in": "RPBE", "as_run": ["Our DFT code strained the relaxed crystal, in RPBE."], "by_quantity": ["elastic constant C₁₁, elastic constant C₁₂, elastic constant C₁₃, elastic constant C₃₃, elastic constant C₄₄, elastic constant C₆₆: RPBE; from a calculation that gave no moduli"], "in_general": "The cell is strained slightly along each independent direction, its atoms are relaxed, and the elastic constants are read from the stresses, in the ground state's own method and magnetic order. The moduli are Hill's means for a dense polycrystal at 0 K. They say how a perfect crystal gives at first, and nothing of when it yields or breaks. Our DFT code, VASP or ABINIT gives the forces and stresses, and our own scripts fit the constants to them. Outside our DFT code they also relax the atoms, and they correct VASP's stress for its cutoff."}, "notes": ["Our DFT code strained the relaxed crystal, in RPBE."], "caution": "Some of these results are doubtful; see the notes after them.", "values": {"bulk_modulus_in_GPa": null, "shear_modulus_in_GPa": null, "Young's_modulus_in_GPa": null}, "structure": {"cell": {"a": 8.956, "c": 17.047}, "sites": [["Cs", "4a", 0, 0, 0.25], ["Pb", "8h", 0.1844, 0.6844, 0], ["Br", "4c", 0, 0, 0], ["Br", "16l", 0.1572, 0.6572, 0.3796]], "relaxed_in": "RPBE", "starting_structure": "a calculated one from the Materials Project"}, "notes_on_the_results": {"notes": ["Elastic constants in GPa (atoms relaxed under strains of about 1%, x along a and y in the plane of a and b): C₁₁ = 8.4, C₁₂ = 8.3, C₁₃ = 2.2, C₃₃ = 10.0, C₄₄ = 2.9, C₆₆ = 7.7.", "Hill's mean would give a bulk modulus of 5.7 GPa and a shear modulus of 2.0 GPa. Those may be far off, and don't count as results, since a strain in the proportions ε₁ = 1, ε₂ = −1 costs too little to tell whether the crystal is mechanically stable."]}, "run_times": {"this_calculation": ["Our DFT code, RPBE relaxation in a fixed cell for the elastic constants, 4 runs (16 atoms, 32 k-points): from 17 s (4 steps) to 39 s (5 steps) on 16 vCPUs, summing to 97 s.", "Our DFT code, RPBE relaxation in a fixed cell for the elastic constants (16 atoms, 32 k-points, 1 step): 8 s on 4 vCPUs (AMD EPYC).", "Together these used 26 vCPU-minutes."]}}